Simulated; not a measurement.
{"formula": "CdP2", "space_group": "P4_32_12", "property": "relaxed structure and ground state", "method": {"name": "r²SCAN+D3", "program": "dft", "in_general": "The crystal is relaxed with density functional theory in a plane-wave PAW code, using r²SCAN+D3, with spin. That is r²SCAN, a meta-GGA functional, with the D3(BJ) correction for dispersion forces. DFT starts from a learned potential's guess (PET-MAD or PET-OMat) where that lies near the starting structure, and from the starting structure too where the guess goes far. A few collinear magnetic orders are tried wherever a moment survives, and the relaxation keeps the starting symmetry unless such an order lowers it. All this is at 0 K, for perfectly ordered crystals, without zero-point energy, spin–orbit coupling or a Hubbard U. D3 adds an attraction between pairs of atoms, whose strength goes by their elements and their numbers of neighbours. It is used with Becke–Johnson damping and without its three-body term. D4 has one, but its pair terms differ too, since they depend on charges and have other fitted numbers. In the binding between layers, chains or molecules, that difference outweighed the triples in about half of 38 crystals that we compared. For some elements the pairs' strength can change abruptly with the number of neighbours, which put steps of up to 75 meV per atom in the energies of their measured crystals as we scaled the cells. Such steps turned up with Cr, Mn, Fe, Co, Ni, Ge, Mo, Tc, Ru, Pd, In, Sn, W, Re, Tl and Pb, though seldom with some of them."}, "structure": {"cell": {"a": 5.284, "c": 19.742}, "sites": [["Cd", "8b", 0.1254, 0.3482, 0.2019], ["P", "8b", 0.0212, 0.0219, 0.6261], ["P", "8b", 0.1924, 0.7157, 0.4349]], "relaxed_in": "r²SCAN+D3", "starting_structure": "a calculated one from the Materials Project", "before_relaxation": {"space_group": "P4_32_12", "cell": {"a": 5.316, "c": 19.846}, "sites": [["Cd", "8b", 0.127, 0.3465, 0.2016], ["P", "8b", 0.0197, 0.0243, 0.626], ["P", "8b", 0.1925, 0.7142, 0.4345]]}}, "values": {"volume_Å3_per_atom": 22.97, "density_g_per_cm3": 4.2, "formation_energy_eV_per_atom": -0.184, "band_gap_eV": 1.65, "least_direct_gap_eV": 1.81, "magnetic_order": "none"}, "notes_on_the_results": {"notes": ["Relaxed CdP₂: space group P4_32_12, 24 atoms in the primitive cell, 22.97 Å³ per atom, 4.20 g/cm³", "Neighbours: Cd has 4 P (1 at 2.53, 2 at 2.58 and 1 at 2.59 Å) [CdP₄ tetrahedron, angles 98 to 125°]. P1 has 2 P at 2.16 and 2.21 Å (111° apart) and 2 Cd at 2.58 and 2.59 Å. P2 has 2 P at 2.16 and 2.21 Å (110° apart) and 2 Cd at 2.53 and 2.58 Å.", "Formation energy: −0.184 eV per atom, from hcp Cd (space group P6_3/mmc) and black P (space group Cmce; measured enthalpies usually start from red P or else from white P, which lies higher).", "Magnetism: no moments survive from a start with parallel spins.", "Band gap (r²SCAN+D3): 1.65 eV, indirect, from a point near k = (0.27, 0.27, 0) to a point near k = (0.07, 0.07, 0). The least direct gap is 1.81 eV, at a point near k = (0.04, 0.04, 0). Here k is in the reciprocal axes of the conventional cell."]}, "run_times": {"this_calculation": ["r²SCAN+D3 single point, 2 runs (24 atoms): 29 s (72 k-points) and 64 s (18 k-points, spin-polarised) on 4 vCPUs (AMD EPYC).", "r²SCAN+D3 relaxation (24 atoms, 18 k-points, 5 steps): 87 s on 4 vCPUs (AMD EPYC).", "r²SCAN+D3 single point with band energies, 2 runs (24 atoms, 18 k-points): 12 s (bands at 16 k-points) and 16 s (bands at 25 k-points) on 16 vCPUs (AMD EPYC).", "r²SCAN+D3 single point with band energies, 2 runs (24 atoms, 18 k-points, bands at 10 k-points): 27 to 28 s each on 4 vCPUs (AMD EPYC).", "s-dftd3, D3 dispersion energies at several volumes (24 atoms): 1 s on 4 vCPUs (AMD EPYC).", "Together these used 23 vCPU-minutes."]}}